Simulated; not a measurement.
{"material": "amorphous SiO₂/largely crystalline HfO₂ with an oxide layer of 50% Eu and 50% Lu, at 10.9×10¹⁴ cations/cm²", "family": "thinner and thicker dipole layers between amorphous silica and largely crystalline hafnia", "design": {"dopant": "Eu", "codopant": "Lu", "share": 50, "cations": 12}, "added_cations_1e14_per_cm2": {"Eu": 5.44, "Lu": 5.44}, "method": "Learned potentials made this structure. NEP89 quenched the two films, and PET-MAD relaxed them, and then, with every mass set to 25 u, melted the middle of the stack at 5000 K, held it at 3200 K for 4.5 ps, cooled it to 1400 K in 9 ps and then to 100 K, and relaxed it. r²SCAN in VASP at 420 eV (PAW, Γ point, dipole correction) then relaxed it for up to 12 steps, towards 0.12 eV/Å. Atoms tagged 0 stayed where the potentials put them, and those tagged 2 moved as one body. A threshold shift is the vacuum step of a blank, which is the same stack with a layer of HfO₂, less this stack's. The learned potential is poor for open 4f shells, so it melted Y in place of Eu, and only the DFT relaxation tells the two apart. There Eu is trivalent, with its 4f electrons held in the core, so their levels are left out of the gap. Our DFT code has no PAW file of Eu, Gd or Yb with 4f in the core, so VASP calculated these cells. The undoped ones are our DFT code's. The blank's layer has as many cations as this one. What HSE06 adds to the blank is taken from a blank with eight. No cell was tested for whether bonds still join the silica to the hafnia.", "check_against_measurements": "At this dose the method failed its check. With La, Al and Y, mean shifts from the blank were 0.37 V off, where predicting no shift gives 0.29, though the three came out in the measured order. From the stack with no layer, which wasn't the check's zero, they were 0.20 V off. The measured values were interpolated or scaled from other doses, and the other elements and quantities are unchecked at this one. No measured shift was compared for Eu. No measured shift was compared for Lu.", "limits": "There is no silicon channel, gate metal or fixed charge, and the layer was put at the interface by hand. The potentials have no explicit long-range electrostatics. PET-MAD's energies favour large dipoles more than r²SCAN's do, so it probably exaggerates differences between layers. The slab's free faces can set its gap. The melt's height is fixed by an assumed volume for each oxide, which the added thickness mostly repeats.", "note": "This is one small glass. Its step scatters from glass to glass by 0.6 to 1.2 V, depending on the layer, so only the mean of many is a prediction. A state's shares are of its weight inside VASP's PAW spheres, and another division would give other shares.", "zero_of_the_shifts": "The blank only adds HfO₂ to HfO₂, which should shift nothing, yet its vacuum step lies 0.41 ± 0.05 V from that of the stack with no layer, for an unknown cause. So the zero of these shifts is unsure by about that much, and those from the blank were mostly more negative than the measured ones.", "threshold_shift_of_all_cells_V": {"mean": -0.545, "standard_error": 0.083, "cells": 128, "mean_from_the_stack_with_no_layer": -0.135}, "r2SCAN": {"vacuum_step_hafnia_less_silica_eV": -1.452, "slab_gap_eV": 3.916, "highest_filled_state_shares": {"O": 0.74, "Si": 0.0, "Hf": 0.0, "Lu": 0.05, "Eu": 0.2}, "lowest_empty_state_shares": {"O": 0.14, "Si": 0.0, "Hf": 0.86, "Lu": 0.0, "Eu": 0.0}, "threshold_shift_V": -1.094, "largest_force_left_eV_per_angstrom": 0.268, "dopants": {"Eu": {"effective_coordination_number": 5.47, "oxygen_bond_angstrom": 2.29, "share_of_its_oxygens_on_Si": 0.39, "share_of_its_oxygens_on_Hf": 0.3}, "Lu": {"effective_coordination_number": 5.0, "oxygen_bond_angstrom": 2.176, "share_of_its_oxygens_on_Si": 0.27, "share_of_its_oxygens_on_Hf": 0.46}}, "Si_O_Si_bridges": 43, "oxygens_on_one_Si": 10, "O_O_bonds": 0}, "structure_from_the_learned_potentials": {"cell_angstrom": [10.5, 10.5, 30.0], "elements": "O O Si O O O O Si Si O O Si O O O Si O O Si Si Si O O Si O O O Si O O Si Si O O O O O Si Si O O O Si Si O O Si O O Si O O O O O O O O O Si O Si Si O O O O Si Si O O Si Hf O O O Hf Hf O O O Hf O Hf O Hf Hf O O Hf Hf O O O O Hf O O O O Hf Hf O Hf Hf O O O O O O O O O Hf Hf Hf Hf O O O O O Hf O O Hf O O O O Hf O O O Hf Hf O O O Hf O O O O Lu O Lu O O Eu O Lu O Eu O O O Lu Eu Lu Eu O O O Lu Eu O O O O Eu O O", "tags": "100010111010110001101101111100110011101101010001000101011110010100001000112212121111212222222122211212122112112211121222122111111112122211221221111111111111111111111111111111", "positions_angstrom": [[9.574, 2.927, 10.326], [0.514, 7.755, 7.874], [7.578, 5.099, 5.913], [5.448, 2.96, 7.267], [9.581, 0.5, 11.2], [6.96, 9.418, 5.696], [9.942, 0.336, 13.831], [8.655, 3.59, 11.551], [2.588, 0.578, 9.329], [1.35, 4.02, 5.328], [2.353, 1.985, 12.753], [0.034, 3.964, 6.313], [1.174, 1.365, 9.588], [4.869, 1.212, 12.466], [3.249, 5.728, 5.559], [6.077, 6.374, 8.166], [7.47, 6.648, 5.339], [9.71, 6.477, 9.473], [10.071, 1.408, 9.925], [3.808, 7.034, 6.323], [5.67, 4.535, 10.617], [7.17, 3.958, 10.931], [5.039, 7.69, 5.494], [5.01, 4.741, 13.711], [1.853, 6.662, 12.222], [6.76, 0.416, 10.575], [4.876, 4.573, 12.047], [5.208, 8.071, 11.059], [6.71, 7.757, 7.6], [0.316, 5.029, 7.504], [7.019, 9.83, 9.355], [3.241, 0.726, 12.339], [4.504, 6.445, 7.697], [2.979, 3.756, 7.4], [9.256, 4.863, 12.356], [3.126, 0.197, 10.796], [0.665, 8.321, 10.533], [4.164, 3.02, 8.224], [9.507, 7.89, 10.348], [8.531, 2.391, 12.667], [4.05, 3.232, 5.076], [1.873, 6.212, 9.494], [5.555, 2.891, 5.661], [8.949, 0.81, 12.699], [9.461, 0.794, 8.507], [3.743, 1.508, 8.632], [9.966, 0.881, 6.977], [5.824, 8.724, 9.716], [0.534, 10.145, 6.665], [2.902, 4.169, 5.808], [2.411, 9.718, 8.404], [5.966, 5.951, 9.742], [6.595, 4.036, 5.148], [5.84, 6.996, 12.066], [0.008, 2.388, 6.7], [4.113, 5.966, 14.297], [5.295, 9.305, 12.2], [3.558, 7.842, 10.876], [2.794, 9.978, 13.302], [0.559, 6.25, 8.515], [9.084, 4.483, 5.747], [6.081, 0.238, 12.032], [1.488, 8.949, 7.318], [4.694, 3.716, 9.602], [8.576, 0.774, 6.167], [6.12, 1.372, 5.485], [6.996, 5.216, 7.448], [7.029, 0.372, 6.422], [1.955, 7.292, 10.743], [2.605, 8.134, 6.432], [6.599, 0.377, 8.046], [6.583, 7.89, 5.975], [9.526, 0.775, 17.495], [2.995, 9.064, 21.147], [6.54, 5.568, 24.916], [1.622, 0.32, 23.11], [4.35, 0.364, 20.693], [2.732, 9.067, 23.392], [8.495, 7.615, 19.155], [9.398, 3.819, 22.912], [5.468, 2.174, 20.497], [4.255, 3.763, 20.816], [9.891, 9.648, 16.441], [9.321, 3.626, 20.819], [4.098, 2.07, 24.88], [9.6, 7.604, 20.844], [0.146, 0.317, 24.497], [4.152, 0.321, 22.916], [9.347, 2.07, 24.871], [2.735, 2.07, 23.401], [7.982, 5.568, 23.388], [9.345, 5.573, 24.868], [6.542, 9.063, 24.917], [3.013, 2.038, 21.289], [1.289, 2.068, 24.924], [5.397, 0.315, 24.501], [4.149, 3.817, 22.917], [7.117, 9.064, 17.234], [5.578, 0.227, 18.853], [6.868, 3.816, 23.109], [4.52, 7.234, 20.664], [5.396, 7.315, 24.494], [2.259, 0.948, 15.898], [5.396, 3.816, 24.502], [7.984, 2.067, 23.394], [8.528, 5.674, 21.079], [0.29, 4.378, 19.637], [1.619, 3.818, 23.111], [7.812, 3.692, 19.459], [5.563, 5.33, 20.565], [9.396, 7.317, 22.905], [6.868, 0.317, 23.107], [0.159, 2.436, 17.569], [7.598, 7.798, 14.734], [6.722, 2.06, 18.783], [0.144, 3.818, 24.5], [1.736, 9.079, 19.506], [2.732, 5.57, 23.394], [1.288, 5.571, 24.918], [9.4, 0.322, 22.909], [3.251, 7.231, 19.103], [4.146, 7.316, 22.91], [6.541, 2.064, 24.92], [6.92, 9.12, 19.261], [8.207, 1.961, 21.342], [5.484, 9.09, 20.814], [9.555, 0.372, 20.815], [2.152, 8.982, 17.471], [0.168, 2.075, 20.885], [1.593, 5.665, 17.392], [0.276, 9.234, 21.098], [0.144, 7.318, 24.492], [8.19, 9.139, 21.194], [1.615, 7.318, 23.1], [4.099, 9.066, 24.867], [7.982, 9.067, 23.386], [7.371, 5.755, 19.282], [8.36, 5.53, 17.577], [6.866, 7.317, 23.099], [1.29, 9.065, 24.917], [1.895, 5.572, 19.373], [9.348, 9.069, 24.862], [4.097, 5.571, 24.872], [5.979, 7.279, 19.125], [3.012, 3.822, 19.242], [6.235, 2.797, 15.702], [1.756, 7.69, 14.826], [2.899, 7.255, 16.583], [2.994, 5.605, 21.241], [7.878, 1.849, 16.963], [3.854, 0.016, 17.039], [6.585, 4.758, 14.125], [10.351, 4.544, 16.775], [8.44, 8.971, 9.542], [6.379, 9.487, 15.227], [8.903, 7.617, 11.798], [2.966, 0.384, 19.198], [4.371, 8.668, 15.688], [2.508, 2.649, 14.685], [0.467, 5.675, 13.663], [1.563, 2.153, 19.323], [1.058, 9.857, 14.928], [9.745, 6.092, 15.311], [5.407, 0.896, 15.72], [7.382, 0.17, 13.059], [7.661, 6.473, 13.115], [3.475, 7.84, 13.435], [8.272, 0.405, 19.147], [4.462, 3.427, 14.543], [0.337, 0.165, 19.065], [5.59, 3.111, 17.639], [8.738, 7.576, 16.58], [0.698, 7.223, 19.695], [1.006, 4.051, 14.961]]}, "structure_after_r2SCAN": {"cell_angstrom": [10.5, 10.5, 30.0], "elements": "O O Si O O O O Si Si O O Si O O O Si O O Si Si Si O O Si O O O Si O O Si Si O O O O O Si Si O O O Si Si O O Si O O Si O O O O O O O O O Si O Si Si O O O O Si Si O O Si Hf O O O Hf Hf O O O Hf O Hf O Hf Hf O O Hf Hf O O O O Hf O O O O Hf Hf O Hf Hf O O O O O O O O O Hf Hf Hf Hf O O O O O Hf O O Hf O O O O Hf O O O Hf Hf O O O Hf O O O O Lu O Lu O O Eu O Lu O Eu O O O Lu Eu Lu Eu O O O Lu Eu O O O O Eu O O", "tags": "100010111010110001101101111100110011101101010001000101011110010100001000112212121111212222222122211212122112112211121222122111111112122211221221111111111111111111111111111111", "positions_angstrom": [[9.497, 2.957, 10.172], [0.514, 7.755, 7.874], [7.578, 5.099, 5.913], [5.448, 2.96, 7.267], [9.658, 0.594, 11.22], [6.96, 9.418, 5.696], [9.913, 0.671, 13.88], [8.557, 3.64, 11.357], [2.58, 0.587, 9.303], [1.35, 4.02, 5.328], [2.368, 2.127, 12.533], [0.034, 3.964, 6.313], [1.179, 1.403, 9.537], [4.917, 1.363, 12.251], [3.249, 5.728, 5.559], [6.077, 6.374, 8.166], [7.47, 6.648, 5.339], [9.776, 6.483, 9.534], [10.084, 1.45, 9.89], [3.808, 7.034, 6.323], [5.577, 4.599, 10.583], [7.034, 3.912, 10.822], [5.039, 7.69, 5.494], [4.867, 4.894, 13.637], [2.074, 6.625, 11.988], [6.896, 0.517, 10.484], [4.754, 4.75, 11.98], [5.31, 8.15, 10.977], [6.71, 7.757, 7.6], [0.316, 5.029, 7.504], [7.147, 9.876, 9.325], [3.291, 0.868, 12.225], [4.504, 6.445, 7.697], [2.979, 3.756, 7.4], [9.154, 4.947, 12.055], [3.117, 0.186, 10.756], [0.789, 8.356, 10.476], [4.164, 3.02, 8.224], [9.627, 7.922, 10.383], [8.46, 2.525, 12.545], [4.05, 3.232, 5.076], [1.966, 6.243, 9.346], [5.555, 2.891, 5.661], [8.955, 0.986, 12.666], [9.461, 0.794, 8.507], [3.743, 1.508, 8.632], [9.966, 0.881, 6.977], [5.964, 8.787, 9.671], [0.534, 10.145, 6.665], [2.902, 4.169, 5.808], [2.411, 9.718, 8.404], [5.953, 6.002, 9.739], [6.595, 4.036, 5.148], [5.882, 7.093, 12.031], [0.008, 2.388, 6.7], [4.052, 6.125, 14.332], [5.372, 9.432, 12.09], [3.68, 7.954, 10.665], [2.9, 10.187, 13.279], [0.559, 6.25, 8.515], [9.084, 4.483, 5.747], [6.137, 0.377, 11.89], [1.488, 8.949, 7.318], [4.609, 3.78, 9.581], [8.576, 0.774, 6.167], [6.12, 1.372, 5.485], [6.996, 5.216, 7.448], [7.029, 0.372, 6.422], [2.113, 7.338, 10.561], [2.605, 8.134, 6.432], [6.599, 0.377, 8.046], [6.583, 7.89, 5.975], [9.368, 0.891, 17.006], [2.888, 9.074, 20.618], [6.463, 5.651, 24.36], [1.544, 0.403, 22.554], [4.255, 0.445, 20.228], [2.655, 9.15, 22.836], [8.365, 7.663, 18.691], [9.321, 3.901, 22.356], [5.367, 2.253, 20.11], [4.126, 3.836, 20.256], [9.751, 9.683, 16.131], [9.255, 3.721, 20.298], [4.021, 2.153, 24.324], [9.508, 7.673, 20.321], [0.068, 0.399, 23.941], [4.074, 0.403, 22.36], [9.269, 2.152, 24.316], [2.658, 2.152, 22.845], [7.905, 5.65, 22.832], [9.268, 5.655, 24.312], [6.464, 9.146, 24.361], [2.905, 2.137, 20.755], [1.212, 2.151, 24.368], [5.32, 0.397, 23.945], [4.071, 3.9, 22.361], [7.018, 9.216, 16.883], [5.506, 0.331, 18.488], [6.79, 3.898, 22.553], [4.387, 7.316, 20.135], [5.318, 7.398, 23.939], [2.096, 1.179, 15.822], [5.319, 3.899, 23.946], [7.907, 2.15, 22.838], [8.419, 5.762, 20.591], [0.15, 4.531, 19.12], [1.541, 3.901, 22.555], [7.716, 3.793, 19.027], [5.427, 5.394, 20.031], [9.318, 7.399, 22.349], [6.791, 0.399, 22.551], [-0.044, 2.574, 17.139], [7.466, 7.872, 14.48], [6.665, 2.138, 18.472], [0.066, 3.9, 23.944], [1.602, 9.175, 18.995], [2.655, 5.652, 22.838], [1.211, 5.653, 24.362], [9.323, 0.404, 22.354], [3.164, 7.249, 18.534], [4.069, 7.398, 22.354], [6.464, 2.147, 24.365], [6.825, 9.197, 18.868], [8.125, 2.035, 20.791], [5.361, 9.158, 20.361], [9.492, 0.471, 20.282], [1.995, 9.036, 16.981], [0.086, 2.178, 20.303], [1.39, 5.776, 16.9], [0.168, 9.322, 20.552], [0.066, 7.4, 23.936], [8.111, 9.225, 20.677], [1.538, 7.401, 22.544], [4.021, 9.148, 24.311], [7.905, 9.149, 22.83], [7.228, 5.811, 18.827], [8.227, 5.549, 17.156], [6.789, 7.4, 22.543], [1.213, 9.147, 24.361], [1.77, 5.642, 18.849], [9.27, 9.151, 24.306], [4.019, 5.653, 24.316], [5.873, 7.382, 18.671], [2.858, 3.888, 18.695], [6.107, 2.959, 15.446], [1.64, 7.722, 14.486], [2.853, 7.252, 16.188], [2.885, 5.672, 20.7], [7.714, 1.942, 16.549], [3.826, 0.121, 16.684], [6.455, 4.819, 14.025], [10.161, 4.605, 16.337], [8.551, 8.991, 9.587], [6.31, 9.638, 14.864], [9.122, 7.643, 11.876], [2.847, 0.432, 18.782], [4.265, 8.762, 15.36], [2.344, 2.759, 14.48], [0.425, 5.837, 13.277], [1.462, 2.193, 18.731], [1.061, 9.913, 14.801], [9.426, 6.087, 14.806], [5.267, 1.086, 15.323], [7.412, 0.299, 12.954], [7.712, 6.438, 13.081], [3.518, 7.97, 13.208], [8.184, 0.502, 18.671], [4.261, 3.583, 14.4], [0.244, 0.268, 18.534], [5.514, 3.251, 17.401], [8.683, 7.665, 16.26], [0.614, 7.306, 19.212], [0.853, 4.153, 14.607]]}, "run_times": ["melt and quench of 2 cells with the learned potential PET-MAD, 64 runs (174 atoms): 2,977 to 5,186 s each on 4 vCPUs (AMD EPYC, Intel Xeon).", "r²SCAN relaxation in VASP, 128 runs (174 atoms): 2,202 to 7,858 s each on 16 vCPUs (AMD EPYC, Intel Xeon).", "HSE06 single point in VASP, 4 runs (174 atoms): 1,638 to 2,605 s each on 16 vCPUs (AMD EPYC, Intel Xeon)."]}